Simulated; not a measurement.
{"formula": "LiFeCr4O8", "space_group": "F-43m", "property": "orbital make-up of the electronic states", "method": {"name": "r²SCAN+U (U = 2.5 eV on Fe and 1 eV on Cr), with Löwdin's projections of the states", "program": "our DFT code", "known_error": "In our tests on eleven compounds of Cr to Ni, VASP's U, which acts on other orbitals than our DFT code's, gave the d states 1 to 9 points more of the valence edge, in one made the lowest empty state another band's, and moved the d states' centre up by up to 0.4 eV and the anion's p down by up to 0.6 in the five where those were compared, while another choice of orbitals often changes a share by 10 to 60% of itself."}, "notes": ["Our DFT code projects the states on free atoms' orbitals, made orthogonal by Löwdin's method, and our own script averages over energy, so counts and shares are approximate.", "A shell's centre is the mean energy of the middle 80% of its filled states, over all its element's atoms, and its marks are the means around their 10% and 90% points. Its count includes its share of the bonds, so a formally empty shell has one too.", "What a shell has below the lowest energy that is counted, as in the 2s bands of N, O and F, is left out, so its count can be short.", "Energies are from the valence-band top, and states are counted down to −12 eV. A shell may have gaps between its marks, so its centre is a mean and needn't be a level. Weight in a distant band can pull a mark far out, and the centre too.", "The U lowers the filled states of the shell that it acts on and raises the empty ones, so these figures depend on its size.", "The shares of the highest filled and the lowest empty state are means over any states that are degenerate with them. Those within 0.3 eV can differ, since a flatter band nearby can outweigh that state.", "The rest of the states lies in shells that aren't named, such as most elements' outer s, or in no orbital, as between the atoms. Most metals' empty p shells aren't projected on, so their neighbours' counts and shares take in part of that weight.", "The remaining notes are on the crystal's structure and ground state.", "In our tests on oxides, the gap in r²SCAN with a U missed measured ones by 0.5 eV on average, and was about as often too wide as too narrow.", "r²SCAN+U can choose the wrong magnetic order, or give one to a crystal that really has none."], "caution": "The crystal's structure or ground state is in some doubt; see the notes after the results.", "structure": {"cell": {"a": 8.289}, "sites": [["Li", "4a", 0, 0, 0], ["Fe", "4c", 0.25, 0.25, 0.25], ["Cr", "16e", 0.6278, 0.6278, 0.6278], ["O", "16e", 0.3832, 0.3832, 0.3832], ["O", "16e", 0.8631, 0.8631, 0.8631]], "relaxed_in": "r²SCAN+U (U = 2.5 eV on Fe and 1 eV on Cr)", "starting_structure": "a calculated one, made by putting other elements into a structure from the Materials Project or the Crystallography Open Database and relaxing it with the learned potential PET-OMat"}, "values": {"filled_shells": {"Fe 3d": {"electrons_per_atom": 5.7, "centre_eV": -6.49, "lower_mark_eV": -7.8, "upper_mark_eV": -2.6}, "Cr 3d": {"electrons_per_atom": 4.1, "centre_eV": -2.36, "lower_mark_eV": -5.5, "upper_mark_eV": -0.4}, "O 2p": {"electrons_per_atom": 5.1, "centre_eV": -3.83, "lower_mark_eV": -5.9, "upper_mark_eV": -1.7}}, "shares_within_0.3_eV_of_the_valence_band_top_percent": {"Cr 3d": 60, "O 2p": 33, "Fe 3d": 2, "the rest": 5}, "shares_within_0.3_eV_of_the_conduction_band_bottom_percent": {"Fe 3d": 82, "O 2p": 8, "Cr 3d": 8, "the rest": 2}, "shares_of_the_highest_filled_state_percent": {"Cr 3d": 56, "O 2p": 39, "Fe 3d": 2, "the rest": 3}, "shares_of_the_lowest_empty_state_percent": {"Fe 3d": 87, "Cr 3d": 8, "O 2p": 4, "the rest": 1}, "other_spins_edge_below_the_valence_band_top_eV": 0.33, "other_spins_edge_above_the_conduction_band_bottom_eV": 1.44, "top_and_bottom_have_opposite_spins": false}, "ground_state": {"method": "r²SCAN+U", "program": "our DFT code", "energy_above_hull_meV_per_atom": 0, "magnetic_order": "ferrimagnetic", "kind_of_order_is_decided_in_this_method": false}, "notes_on_the_results": {"notes": ["The remaining notes are on the crystal's structure and ground state.", "The magnetic order is undecided, since the lowest states are too close to rank with confidence.", "In its magnetic order, a distortion strains the crystal by up to 0.9% and shifts atoms by up to 0.01 Å, which is averaged out in the structure that is given."]}, "run_times": {"this_property": ["Our DFT code, r²SCAN+U single point with density of states (14 atoms, 6×6×6 k-mesh, 12×12×12 k-mesh for the density of states, spin-polarised): 92 s on 16 vCPUs (Intel Xeon)."]}}